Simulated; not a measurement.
{"material": "amorphous SiO₂/largely crystalline HfO₂ with an oxide layer of 75% Dy and 25% Ce", "family": "dipole layers between amorphous silica and largely crystalline hafnia", "design": {"dopant": "Ce", "codopant": "Dy", "share": 75}, "added_cations_1e14_per_cm2": {"Ce": 1.81, "Dy": 5.44}, "method": "Learned potentials made this structure. NEP89 quenched the two films, and PET-MAD relaxed them, and then, with every mass set to 25 u, melted the middle of the stack at 5000 K, held it at 3200 K for 4.5 ps, cooled it to 1400 K in 9 ps and then to 100 K, and relaxed it. r²SCAN in our DFT code at 500 eV (PAW, Γ point, dipole correction) then relaxed it for up to 12 steps, towards 0.12 eV/Å. Atoms tagged 0 stayed where the potentials put them, and those tagged 2 moved as one body. The undoped stacks' and crystalline oxides' values were calculated beforehand in our DFT code, with the same PAW files. A threshold shift is the vacuum step of a blank, which is the same stack with a layer of HfO₂, less this stack's. The learned potential is poor for open 4f shells, so it melted Y in place of Dy, and only the DFT relaxation tells the two apart. There Dy is trivalent, with its 4f electrons held in the core, so their levels are left out of the gap.", "check_against_measurements": "This method missed its check: for six elements, differences between mean shifts were 0.32 V off, where 0.25 was allowed and predicting no change gives 0.44. That supports a large change's direction, and not its size. The other quantities are unchecked. No measured shift was compared for Ce. Measured with Dy alone, in other stacks: about −0.25 V from a 1 nm cap, of which an unknown share reached the interface (Van Elshocht et al., Journal of Vacuum Science and Technology B 27, 209, 2009).", "limits": "There is no silicon channel, gate metal or fixed charge, and the layer was put at the interface by hand. The potentials have no explicit long-range electrostatics. PET-MAD's energies favour large dipoles more than r²SCAN's do, so it probably exaggerates differences between layers. The slab's free faces can set its gap. The melt's height is fixed by an assumed volume for each oxide, which the added thickness mostly repeats.", "note": "This is one small glass. Its step scatters from glass to glass by 0.6 to 1.2 V, depending on the layer, so only the mean of many is a prediction. A state's shares are as our DFT code divides it among the atoms, and another division would give other shares.", "caution": "Some of these results are doubtful; see the notes after them.", "zero_of_the_shifts": "The blank only adds HfO₂ to HfO₂, which should shift nothing, yet its vacuum step lies 0.26 ± 0.05 V from that of the stack with no layer, for an unknown cause. So the zero of these shifts is unsure by about that much, and those from the blank were mostly more negative than the measured ones.", "threshold_shift_of_all_cells_V": {"mean": -0.515, "standard_error": 0.065, "cells": 123, "mean_from_the_stack_with_no_layer": -0.246}, "r2SCAN": {"vacuum_step_hafnia_less_silica_eV": -0.488, "slab_gap_eV": 1.236, "highest_filled_state_shares": {"Si": 0.0, "O": 0.95, "Hf": 0.04, "Ce": 0.0, "Dy": 0.01}, "lowest_empty_state_shares": {"Si": 0.0, "O": 0.03, "Hf": 0.0, "Ce": 0.96, "Dy": 0.0}, "threshold_shift_V": -1.345, "largest_force_left_eV_per_angstrom": 0.12, "dopants": {"Ce": {"effective_coordination_number": 4.02, "oxygen_bond_angstrom": 2.195, "share_of_its_oxygens_on_Si": 0.27, "share_of_its_oxygens_on_Hf": 0.73}, "Dy": {"effective_coordination_number": 5.72, "oxygen_bond_angstrom": 2.285, "share_of_its_oxygens_on_Si": 0.5, "share_of_its_oxygens_on_Hf": 0.65}}, "Si_O_Si_bridges": 39, "oxygens_on_one_Si": 18, "O_O_bonds": 0}, "structure_from_the_learned_potentials": {"cell_angstrom": [10.5, 10.5, 29.0], "elements": "Si O O O O Si O Si O O O O O O O O Si O O O O Si Si O Si Si Si Si O O O O O O O O O Si O O O Si Si O O O Si O Si Si Si Si O O Si O O O O O O O Si Si O O Si Si O Si O O Hf O O O Hf O O Hf O Hf Hf Hf O O O Hf Hf Hf O O O O O O O O O O O Hf O Hf Hf O O O Hf Hf O Hf O Hf O O O O O Hf Hf O O O O O Hf O O O O Hf Hf O Hf O O O O O O O Hf Hf O O O Ce O O O O O Ce O O Dy Dy Dy O Dy O Dy Dy O", "tags": "111110011001101000000000011101110111111111001001100110110110101100000001212111111121211212121212122122221121111111212222212221112212211122221222111111111111111111111", "positions_angstrom": [[8.877, 10.05, 11.66], [6.23, 3.8, 11.477], [6.976, 10.352, 15.07], [0.625, 3.929, 14.332], [3.967, 10.338, 10.329], [8.188, 0.898, 6.751], [1.486, 5.811, 5.102], [2.577, 9.6, 10.85], [2.579, 8.006, 10.585], [5.612, 6.841, 7.098], [10.018, 4.666, 8.361], [8.492, 3.559, 10.224], [2.73, 5.597, 11.75], [2.063, 1.444, 7.722], [8.73, 9.038, 10.351], [3.98, 1.221, 5.773], [5.26, 0.381, 6.344], [0.76, 6.857, 7.417], [5.217, 0.581, 7.944], [10.128, 4.132, 5.855], [8.543, 2.496, 7.078], [6.962, 6.324, 7.897], [1.515, 7.2, 6.011], [6.756, 0.891, 5.939], [4.861, 9.972, 9.053], [1.786, 6.647, 11.042], [9.512, 2.33, 10.615], [6.526, 0.068, 13.553], [9.312, 0.175, 5.777], [1.473, 10.338, 9.927], [9.528, 1.868, 14.408], [0.532, 7.047, 12.002], [3.102, 7.544, 6.225], [5.036, 10.012, 13.271], [4.202, 2.637, 12.774], [2.431, 9.827, 12.424], [6.26, 9.374, 9.692], [0.25, 2.52, 13.526], [10.125, 9.86, 12.57], [10.452, 1.795, 9.345], [6.714, 5.484, 9.337], [5.806, 2.917, 12.79], [1.259, 4.335, 5.815], [4.125, 8.691, 8.36], [1.355, 5.841, 9.705], [7.865, 5.227, 7.032], [2.407, 1.551, 6.092], [7.849, 5.869, 11.683], [6.955, 4.429, 15.35], [0.943, 5.465, 8.238], [9.067, 4.085, 7.11], [7.762, 9.157, 9.059], [6.676, 1.576, 12.946], [0.387, 9.993, 7.641], [9.68, 1.179, 15.896], [3.174, 2.476, 20.237], [1.448, 0.438, 5.396], [8.652, 1.037, 11.046], [5.968, 3.783, 14.173], [7.754, 7.709, 8.33], [10.262, 2.885, 11.987], [8.077, 10.421, 8.096], [7.362, 4.676, 10.668], [5.486, 6.854, 14.784], [0.643, 8.482, 5.458], [5.111, 9.277, 6.02], [0.287, 9.986, 6.018], [4.492, 8.036, 6.903], [2.027, 2.975, 5.358], [0.948, 0.635, 8.642], [1.867, 4.512, 7.318], [9.543, 7.58, 14.423], [8.514, 9.692, 22.36], [5.982, 5.682, 15.807], [4.634, 9.685, 23.846], [1.828, 5.471, 17.721], [4.594, 0.882, 19.623], [0.411, 10.27, 18.778], [3.379, 6.007, 20.27], [9.511, 4.46, 19.395], [5.027, 6.278, 13.306], [3.397, 8.002, 19.662], [0.68, 0.93, 23.457], [3.383, 0.772, 13.671], [7.399, 0.943, 22.076], [8.867, 7.993, 18.044], [4.594, 4.342, 18.506], [5.931, 0.938, 23.47], [5.826, 4.687, 19.966], [3.272, 6.176, 22.366], [5.56, 9.62, 19.636], [1.825, 9.678, 23.884], [9.143, 6.306, 20.172], [4.634, 6.179, 23.847], [0.84, 3.612, 19.78], [1.826, 6.175, 23.884], [1.283, 8.298, 16.528], [7.079, 6.191, 23.898], [1.829, 2.676, 23.883], [3.125, 9.912, 20.34], [4.684, 4.435, 21.882], [0.682, 7.928, 23.461], [4.68, 0.933, 21.885], [0.681, 4.428, 23.46], [1.524, 10.228, 16.96], [0.64, 1.724, 16.477], [4.637, 2.687, 23.839], [6.038, 2.481, 19.976], [2.67, 4.329, 19.242], [10.041, 8.136, 19.639], [7.51, 4.35, 18.919], [7.35, 2.354, 18.325], [6.166, 6.633, 19.75], [1.173, 3.829, 16.496], [9.927, 0.942, 21.873], [5.629, 1.284, 17.829], [9.931, 7.936, 21.877], [4.684, 7.927, 21.888], [9.884, 9.691, 23.831], [5.931, 4.438, 23.472], [8.517, 6.191, 22.365], [3.73, 7.86, 17.79], [7.402, 7.939, 22.08], [7.08, 2.689, 23.892], [7.077, 9.689, 23.889], [6.507, 8.706, 17.249], [6.997, 8.337, 19.142], [8.49, 9.387, 20.246], [2.153, 0.928, 22.069], [9.885, 6.186, 23.838], [8.954, 2.503, 19.907], [8.515, 2.692, 22.361], [3.27, 9.679, 22.367], [1.454, 7.807, 19.45], [2.591, 6.835, 16.368], [2.5, 2.944, 17.685], [9.929, 4.44, 21.876], [2.158, 7.926, 22.076], [7.402, 4.444, 22.081], [2.154, 4.427, 22.07], [9.988, 4.242, 17.483], [9.887, 2.688, 23.833], [5.933, 7.935, 23.474], [3.27, 2.679, 22.362], [4.26, 7.691, 15.377], [6.794, 3.385, 16.575], [7.475, 9.655, 12.489], [9.947, 5.835, 13.547], [2.474, 10.12, 15.114], [3.07, 4.554, 15.65], [4.396, 1.353, 15.283], [8.368, 4.875, 14.776], [8.582, 1.34, 17.05], [0.744, 1.438, 19.923], [1.654, 6.564, 14.514], [3.241, 0.194, 17.867], [4.496, 3.041, 16.599], [0.936, 8.802, 13.975], [4.874, 9.908, 16.455], [6.798, 7.706, 14.344], [3.313, 4.745, 13.491], [1.653, 1.784, 13.49], [8.273, 8.68, 15.952], [6.515, 7.55, 12.213], [10.059, 10.098, 15.698]]}, "structure_after_r2SCAN": {"cell_angstrom": [10.5, 10.5, 29.0], "elements": "Si O O O O Si O Si O O O O O O O O Si O O O O Si Si O Si Si Si Si O O O O O O O O O Si O O O Si Si O O O Si O Si Si Si Si O O Si O O O O O O O Si Si O O Si Si O Si O O Hf O O O Hf O O Hf O Hf Hf Hf O O O Hf Hf Hf O O O O O O O O O O O Hf O Hf Hf O O O Hf Hf O Hf O Hf O O O O O Hf Hf O O O O O Hf O O O O Hf Hf O Hf O O O O O O O Hf Hf O O O Ce O O O O O Ce O O Dy Dy Dy O Dy O Dy Dy O", "tags": "111110011001101000000000011101110111111111001001100110110110101100000001212111111121211212121212122122221121111111212222212221112212211122221222111111111111111111111", "positions_angstrom": [[9.016, 10.074, 11.577], [6.308, 3.881, 11.418], [7.079, 10.405, 14.935], [0.852, 3.901, 14.114], [3.938, 10.398, 10.274], [8.188, 0.898, 6.751], [1.486, 5.811, 5.102], [2.579, 9.595, 10.767], [2.566, 8.044, 10.341], [5.612, 6.841, 7.098], [10.018, 4.666, 8.361], [8.497, 3.549, 10.118], [2.911, 5.731, 11.628], [2.063, 1.444, 7.722], [8.769, 9.019, 10.308], [3.98, 1.221, 5.773], [5.26, 0.381, 6.344], [0.76, 6.857, 7.417], [5.217, 0.581, 7.944], [10.128, 4.132, 5.855], [8.543, 2.496, 7.078], [6.962, 6.324, 7.897], [1.515, 7.2, 6.011], [6.756, 0.891, 5.939], [4.861, 9.972, 9.053], [1.875, 6.697, 10.938], [9.564, 2.373, 10.506], [6.649, 0.125, 13.417], [9.312, 0.175, 5.777], [1.426, 10.389, 9.965], [9.7, 1.881, 14.203], [0.66, 7.13, 11.922], [3.102, 7.544, 6.225], [5.186, 10.054, 13.05], [4.297, 2.64, 12.567], [2.564, 9.696, 12.349], [6.267, 9.363, 9.7], [0.418, 2.516, 13.311], [10.269, 9.842, 12.46], [10.468, 1.843, 9.228], [6.706, 5.504, 9.315], [5.888, 2.927, 12.662], [1.259, 4.335, 5.815], [4.125, 8.691, 8.36], [1.354, 5.786, 9.71], [7.865, 5.227, 7.032], [2.407, 1.551, 6.092], [8.031, 5.917, 11.522], [7.095, 4.451, 15.106], [0.943, 5.465, 8.238], [9.067, 4.085, 7.11], [7.77, 9.157, 9.044], [6.82, 1.642, 12.832], [0.387, 9.993, 7.641], [9.906, 1.206, 15.681], [3.397, 2.567, 19.952], [1.448, 0.438, 5.396], [8.774, 1.048, 10.962], [5.953, 3.815, 14.051], [7.754, 7.709, 8.33], [10.364, 2.969, 11.82], [8.077, 10.421, 8.096], [7.445, 4.716, 10.595], [5.728, 6.933, 14.541], [0.643, 8.482, 5.458], [5.111, 9.277, 6.02], [0.287, 9.986, 6.018], [4.492, 8.036, 6.903], [2.027, 2.975, 5.358], [0.948, 0.635, 8.642], [1.867, 4.512, 7.318], [9.735, 7.504, 14.337], [8.748, 9.804, 22.059], [6.246, 5.777, 15.571], [4.867, 9.797, 23.545], [2.065, 5.536, 17.485], [4.807, 0.962, 19.354], [0.588, 10.398, 18.547], [3.569, 6.15, 19.97], [9.744, 4.573, 19.095], [5.288, 6.344, 13.065], [3.634, 8.14, 19.383], [0.913, 1.043, 23.156], [3.522, 0.761, 13.467], [7.632, 1.055, 21.776], [9.095, 8.093, 17.769], [4.833, 4.411, 18.258], [6.164, 1.05, 23.169], [6.098, 4.744, 19.7], [3.505, 6.288, 22.065], [5.708, 9.64, 19.296], [2.058, 9.79, 23.583], [9.385, 6.413, 19.866], [4.867, 6.292, 23.547], [1.071, 3.715, 19.497], [2.059, 6.288, 23.584], [1.471, 8.323, 16.266], [7.312, 6.304, 23.597], [2.062, 2.789, 23.583], [3.326, 10.041, 20.056], [4.917, 4.548, 21.582], [0.915, 8.041, 23.16], [4.913, 1.045, 21.584], [0.914, 4.541, 23.159], [1.74, 10.251, 16.744], [0.864, 1.757, 16.245], [4.87, 2.8, 23.538], [6.286, 2.554, 19.708], [2.925, 4.438, 18.995], [10.265, 8.26, 19.354], [7.764, 4.413, 18.63], [7.586, 2.408, 18.071], [6.415, 6.685, 19.496], [1.425, 3.875, 16.249], [10.16, 1.055, 21.572], [5.855, 1.329, 17.574], [10.164, 8.049, 21.576], [4.917, 8.04, 21.587], [10.117, 9.804, 23.53], [6.164, 4.55, 23.171], [8.75, 6.304, 22.065], [3.93, 8.031, 17.494], [7.635, 8.052, 21.779], [7.313, 2.802, 23.591], [7.31, 9.802, 23.588], [6.701, 8.669, 16.996], [7.218, 8.389, 18.877], [8.697, 9.502, 19.946], [2.386, 1.04, 21.768], [10.118, 6.299, 23.538], [9.221, 2.594, 19.622], [8.748, 2.805, 22.06], [3.503, 9.791, 22.066], [1.688, 8.0, 19.113], [2.808, 6.89, 16.145], [2.708, 3.001, 17.466], [10.162, 4.552, 21.576], [2.391, 8.039, 21.775], [7.635, 4.557, 21.781], [2.387, 4.54, 21.77], [10.228, 4.328, 17.196], [10.12, 2.8, 23.532], [6.166, 8.048, 23.174], [3.503, 2.792, 22.061], [4.462, 7.716, 15.111], [6.989, 3.424, 16.342], [7.629, 9.717, 12.408], [10.143, 5.799, 13.391], [2.666, 10.142, 14.937], [3.3, 4.573, 15.437], [4.561, 1.368, 15.036], [8.476, 4.759, 14.395], [8.81, 1.366, 16.833], [0.978, 1.569, 19.637], [1.832, 6.514, 14.344], [3.429, 0.328, 17.63], [4.7, 3.024, 16.373], [1.092, 8.766, 13.858], [5.067, 9.926, 16.278], [7.018, 7.8, 14.1], [3.606, 4.815, 13.304], [1.757, 1.692, 13.188], [8.454, 8.738, 15.711], [6.727, 7.639, 11.966], [10.268, 10.126, 15.485]]}, "notes_on_the_results": {"known_limit": "Where our DFT code holds a lanthanide's 4f shell in the core, it uses pslibrary's PAW files with an added f projector. That projector was set by agreement with VASP, so a repeat in VASP isn't wholly independent. "}, "run_times": ["melt and quench of 2 cells with the learned potential PET-MAD, 64 runs (165 atoms): 2,135 to 6,013 s each on 4 vCPUs (AMD EPYC, Intel Xeon).", "r²SCAN relaxation in our DFT code, 128 runs (165 atoms): 300 to 4,334 s each on 16 vCPUs (AMD EPYC, Intel Xeon).", "HSE06 single point in our DFT code, 4 runs (165 atoms): 596 to 1,143 s each on 16 vCPUs (AMD EPYC, Intel Xeon)."]}